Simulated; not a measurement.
{"formula": "AuRhBr4", "space_group": "C2/c", "property": "orbital make-up of the electronic states", "method": {"name": "r²SCAN+rVV10, with Löwdin's projections of the states", "program": "our DFT code", "known_error": "In our tests on 61 crystals, our DFT code and VASP agreed within 0.05 eV on a centre and 1 point on a share nine times in ten, but another choice of orbitals often changes a share by 10 to 60% of itself, and typically moves a centre by 0.1 eV, or by 0.3 for an early metal's d and 0.7 for a metal's p."}, "notes": ["Our DFT code projects the states on free atoms' orbitals, made orthogonal by Löwdin's method, and our own script averages over energy, so counts and shares are approximate.", "A shell's centre is the mean energy of the middle 80% of its filled states, over all its element's atoms, and its marks are the means around their 10% and 90% points. Its count includes its share of the bonds, so a formally empty shell has one too.", "Energies are from the valence-band top, and states are counted down to −12 eV, or −17 for Br 4p. A shell may have gaps between its marks, so its centre is a mean and needn't be a level. Weight in a distant band can pull a mark far out, and the centre too.", "The shares of the highest filled and the lowest empty state are means over any states that are degenerate with them. Those within 0.3 eV can differ, since a flatter band nearby can outweigh that state.", "The rest of the states lies in shells that aren't named, such as most elements' outer s, or in no orbital, as between the atoms. Most metals' empty p shells aren't projected on, so their neighbours' counts and shares take in part of that weight.", "These states are calculated without spin–orbit coupling, which would split Au 5d and Br 4p.", "The remaining notes are on the crystal's structure and ground state.", "In our tests on compounds of Rh, Ir, Pd, Pt or Au with oxygen or a halogen, the gap in r²SCAN+rVV10 was typically 30 to 50% narrower than HSE06's, which may itself be too wide."], "values": {"filled_shells": {"Au 5d": {"electrons_per_atom": 9.6, "centre_eV": -2.07, "lower_mark_eV": -4.3, "upper_mark_eV": -0.8}, "Rh 4d": {"electrons_per_atom": 7.8, "centre_eV": -2.03, "lower_mark_eV": -4.5, "upper_mark_eV": -0.2}, "Br 4p": {"electrons_per_atom": 5.2, "centre_eV": -2.74, "lower_mark_eV": -4.8, "upper_mark_eV": -0.5}}, "shares_within_0.3_eV_of_the_valence_band_top_percent": {"Br 4p": 50, "Rh 4d": 42, "Au 5d": 6, "the rest": 1}, "shares_within_0.3_eV_of_the_conduction_band_bottom_percent": {"Rh 4d": 48, "Br 4p": 45, "Au 5d": 2, "the rest": 5}, "shares_of_the_highest_filled_state_percent": {"Br 4p": 56, "Rh 4d": 36, "Au 5d": 7, "the rest": 1}, "shares_of_the_lowest_empty_state_percent": {"Rh 4d": 49, "Br 4p": 41, "Au 5d": 2, "the rest": 7}}, "structure": {"cell": {"a": 6.65, "b": 17.621, "c": 6.297, "beta": 96.2}, "sites": [["Au", "4e", 0, 0.1581, 0.25], ["Rh", "4e", 0, 0.552, 0.25], ["Br", "8f", 0.2125, 0.453, 0.449], ["Br", "8f", 0.2072, 0.3457, 0.9426]], "relaxed_in": "r²SCAN+rVV10", "starting_structure": "a calculated one from the Alexandria database"}, "ground_state": {"method": "r²SCAN+rVV10", "program": "our DFT code", "energy_above_hull_meV_per_atom": 78, "magnetic_order": "none"}, "run_times": {"this_property": ["Our DFT code, r²SCAN+rVV10 single point with density of states (12 atoms, 4×4×4 k-mesh, 9×9×9 k-mesh for the density of states): 67 s on 16 vCPUs (Intel Xeon)."]}}